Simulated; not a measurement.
{"formula": "Ca2Ni4AsP3", "space_group": "P-4m2", "property": "optical response and colour of a metal", "method": {"name": "r²SCAN", "program": "dft", "known_error": "In our tests on 21 metals, its reflectance near 633 nm missed the measured one by 4 percentage points in the median, but by 19 to 28 in copper, TiN and AuAl₂, and in an earlier test by 38 in VN."}, "notes": ["The spectrum is that of independent particles, without local fields or spin–orbit coupling. The free electrons' damping isn't calculated, but taken as 0.1 eV. The transitions between bands are smeared by 0.1 eV, and their lifetimes, which would smooth peaks and dips, are left out.", "A reflectance is a flat surface's at normal incidence, and the colour is that of its mirror reflection in daylight. They and ε are means over polarisations. The film is free-standing and has that mean ε, and the sunlight is AM1.5G. The sphere is far smaller than the wavelength, and a value for a range is a mean over photon energy. The dip is the lowest clear local minimum from 390 to 750 nm, and its place is only rough.", "The lowest plasmon is taken as the first energy at which ε₁ rises through zero with an ε₂ under 2, or under 5 if that zero is sharp. The strongest peak of energy loss can lie far higher. Over 8 eV ε₁ often grazes zero, so the plasmon can be many eV wide, and another zero could have counted. Its energy hasn't been tested against measurement."], "values": {"unscreened_plasma_energy_of_free_electrons_eV": 4.01, "least_unscreened_plasma_energy_over_polarisations_eV": 3.42, "polarisation_of_plasmon_and_onset": "across c", "lowest_plasmon_eV": 17.89, "interband_onset_eV": null, "reflectance_percent": {"450 nm": 33, "550 nm": 45, "633 nm": 56, "650 nm": 57}, "permittivity_at_633_nm": {"ε1": -5.1, "ε2": 10}, "dip_in_reflectance": {"wavelength_nm": 430, "reflectance_percent": 30}, "interband_ε2": {"0.5 eV": 57, "0.75 eV": 46, "1 eV": 32, "1.25 eV": 22, "1.5 eV": 15, "2 eV": 9.8, "3 eV": 7.3, "5 eV": 9.2}, "plasmonic_quality_−ε1/ε2_at_633_nm": 0.49, "colour_CIELAB": {"L*": 74, "a*": 6, "b*": 17, "C*": 18}, "sunlight_absorbed_by_an_opaque_piece_percent": 42, "daylight_through_a_10_nm_film_percent": 47, "width_of_hyperbolic_range_eV": 0.0, "absorption_of_a_small_sphere_in_water_um2_per_um3": {"400 to 700 nm": 26, "700 to 1350 nm": 6.5}, "mean_interband_ε2_from_800_to_2500_nm": 32}, "structure": {"cell": {"a": 3.986, "c": 9.294}, "sites": [["Ca", "2g", 0, 0.5, 0.2468], ["Ni", "1a", 0, 0, 0], ["Ni", "1b", 0.5, 0.5, 0], ["Ni", "2g", 0, 0.5, 0.627], ["As", "1c", 0.5, 0.5, 0.5], ["P", "1d", 0, 0, 0.5], ["P", "2g", 0, 0.5, 0.871]], "relaxed_in": "r²SCAN", "starting_structure": "a calculated one from the Alexandria database"}, "ground_state": {"method": "r²SCAN", "program": "dft", "energy_above_hull_meV_per_atom": 70, "magnetic_order": "none"}, "notes_on_the_results": {"notes": ["The free electrons' plasma energy is 4.01 eV (4.3 across c and 3.4 along c). The plasmon is given for light polarised across c, where the crystal conducts best. That polarisation's ε₁ first rises through zero at 2.50 eV, but with an ε₂ of 7.6 that is too damped to count as a plasmon. The lowest zero that is sharp, or has little loss, is the plasmon at 17.89 eV.", "Up to 8 eV, the mean ε₂ of the transitions between bands has local peaks of 9.4 at 4.7 eV and 8.7 at 7.4 eV. For light polarised across c, the ε₂ of the transitions between bands is already over 1 at 0.3 eV, the lowest energy that is looked at, so no onset is given. A clear window, in which it stays under 1 just above the plasmon, is looked for only where the plasmon lies under 5 eV.", "At 633 nm, depending on the polarisation, it reflects 55% across c and 58% along c, a contrast of 3 points.", "Between 0.5 and 5 eV, a small sphere of it in water absorbs with its most prominent peak at 2.28 eV, where its cross-section for each volume is 33 μm² per μm³ and ε is −1.7 + 5.5i for the polarisation that absorbs most. By 5 eV that cross-section has risen further, to 48. The sphere's plasmon needs ε₁ near −3.5 and a small ε₂.", "From 5.96 eV to 6.46 eV, ε₁ is negative for one polarisation and positive for another, and that is the widest of several such stretches. But to count as hyperbolic it has to be larger in size than ε₂ in both, and no such range is 0.05 eV wide. Within that stretch it comes nearest at 6.32 eV, where ε is −0.53 + 5.9i across c and 1.2 + 4.6i along c."]}, "run_times": {"this_property": ["r²SCAN single point with independent-particle optics (10 atoms, 384 k-points, 192-point k-mesh for the optics, 139 bands, k·p interpolation between the k-points): 99 s on 4 vCPUs (AMD EPYC)."]}}